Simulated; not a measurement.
{"material": "amorphous Zr₈₇Y₁₃ oxide", "nominal_atomic_percent": {"O": 65.93, "Y": 4.43, "Zr": 29.64}, "how_its_cells_were_made": "The learned potential PET-MAD-S 1.6 cooled 6 melts of about 99 atoms (starting temperature 3600 to 4400 K) at 80 to 830 K/ps, with its pressure corrected to DFT's, to 45% of their starting temperature, and then to 300 K in a few ps. VASP, in r²SCAN+rVV10 without spin, then relaxed each glass's atoms and volume at 0 K. Springs kept the hot anions from pairing. So fast a quench leaves more disorder than a real glass has, and the composition may really crystallise or unmix.", "cell": "Number 3 of 6. One cell's values scatter about the glass's.", "atoms_in_the_cell": {"O": 64, "Y": 4, "Zr": 29}, "structure": {"method": "A learned potential's quench, last relaxed in r²SCAN+rVV10 by our DFT code.", "cubic_cell_side_angstrom": 10.63, "positions_angstrom": {"O": [[9.18, 6.25, 1.87], [3.29, 6.32, 5.18], [3.75, 0.68, 4.21], [3.2, 0.23, 0.01], [6.78, 7.71, 2.6], [1.85, 8.83, 4.52], [8.79, 6.47, 5.58], [7.36, 6.48, 8.01], [9.13, 0.41, 7.18], [2.5, 8.03, 6.85], [7.39, 9.14, 7.76], [8.29, 9.08, 5.1], [7.08, 3.23, 5.31], [4.33, 6.57, 8.71], [6.27, 0.73, 6.34], [4.65, 9.19, 7.23], [0.59, 6.16, 7.17], [6.26, 3.76, 8.97], [4.53, 6.11, 2.77], [6.64, 1.34, 3.51], [2.57, 4.44, 9.88], [7.75, 9.23, 10.56], [2.73, 3.99, 7.39], [0.34, 3.08, 7.04], [7.16, 1.36, 0.2], [1.34, 0.5, 5.96], [9.49, 1.66, 4.91], [2.49, 4.57, 1.92], [2.92, 9.06, 2.2], [7.46, 6.57, 10.55], [8.43, 4.39, 7.18], [8.9, 1.78, 2.15], [6.09, 3.72, 2.32], [0.41, 3.37, 1.46], [5.39, 10.07, 2.03], [10.53, 7.4, 3.88], [1.29, 6.87, 1.76], [8.37, 2.28, 8.7], [4.93, 7.57, 0.69], [1.54, 1.04, 1.69], [1.07, 2.16, 9.82], [4.02, 3.36, 5.01], [0.03, 10.5, 3.51], [5.79, 10.43, 9.28], [9.69, 7.84, 8.98], [1.66, 2.76, 4.16], [7.32, 5.42, 3.73], [1.57, 6.62, 9.5], [3.62, 1.16, 6.85], [5.23, 5.09, 6.79], [4.98, 4.88, 0.23], [4.72, 8.97, 4.69], [6.28, 7.3, 5.84], [9.94, 4.55, 9.55], [9.17, 8.84, 2.2], [1.93, 9.96, 8.66], [1.34, 5.3, 4.21], [4.22, 2.4, 9.52], [9.66, 3.92, 3.53], [9.65, 0.4, 10.14], [4.11, 2.28, 1.53], [0.48, 8.96, 0.42], [10.57, 8.58, 6.57], [7.69, 4.06, 0.52]], "Y": [[9.43, 2.57, 0.06], [6.06, 8.07, 9.51], [3.1, 6.3, 0.48], [7.58, 10.55, 1.88]], "Zr": [[6.39, 5.72, 1.61], [9.16, 7.85, 0.41], [7.78, 3.19, 3.34], [3.62, 0.41, 2.12], [0.86, 8.75, 2.58], [1.01, 4.68, 8.46], [1.08, 0.15, 10.34], [7.09, 5.28, 5.92], [10.12, 10.35, 5.49], [7.92, 0.26, 9.04], [1.06, 8.1, 8.4], [5.39, 1.85, 4.98], [8.73, 7.75, 7.14], [6.39, 9.43, 5.94], [9.04, 2.51, 6.76], [2.14, 2.46, 6.08], [7.93, 4.89, 9.19], [4.4, 7.04, 6.69], [3.29, 4.77, 3.8], [4.04, 0.45, 8.81], [1.26, 6.99, 5.41], [3.08, 9.92, 5.75], [0.11, 1.94, 3.16], [5.84, 2.9, 0.34], [0.31, 5.2, 2.46], [2.36, 2.93, 0.59], [8.49, 7.27, 3.67], [4.4, 4.44, 8.63], [4.79, 8.22, 2.71]]}}, "density": {"method": "The volume that VASP's r²SCAN+rVV10 gave after the learned potential's quench.", "known_error": "It was 4% from the measured density (root mean square) in 45 oxide glasses and dense films.", "g_per_cm3": 5.56}, "thermal_conductivity": {"method": "Calculated by the harmonic theory of Allen and Feldman, in r²SCAN+rVV10 without spin, by our plane-wave PAW DFT code. That relaxed the cell's atoms again at its volume, to 0.003 eV/Å, and found its force constants by perturbation theory, at 500 eV and Γ. They were interpolated to 4×4×4 wavevectors, with the long-ranged forces of the Born charges. A mode's diffusivity sums its couplings to the others by the heat flux, and we gave that sum's delta function a Gaussian's standard deviation of 1.2 meV, which is four spacings of the lower half of the modes. The modes have Bose–Einstein statistics, and the structure is frozen at every temperature. Anharmonicity, the long free paths of sound waves, any electrons' heat and a film's interfaces are left out.", "known_error": "It usually reads low, and it failed its check on films. For about 55 bulk oxide glasses at room temperature, it gave a median 0.8 of the measured value, and 0.65 to 1.1 for eight in ten. About a quarter of those were measured as diffusivities, which we multiplied by our own heat capacities. For 19 oxide and nitride films the median was 0.8 too, but that range was 0.5 to 1.6, and it predicted the changes between one laboratory's films no better than assuming none. In–Zn and In–Ga–Zn oxides read 0.45 to 0.75, and no oxide of Hf or Zr could be checked. Other temperatures are nearly unchecked, and the cold values can be much lower still, as Si₃N₄'s was at 100 K.", "at_300_k_w_per_m_k": 1.09, "along_x_y_and_z_at_300_k_w_per_m_k": [1.09, 1.14, 1.03], "by_temperature_w_per_m_k": {"100 K": 0.517, "150 K": 0.743, "200 K": 0.901, "250 K": 1.01, "300 K": 1.09, "400 K": 1.18, "500 K": 1.23, "600 K": 1.26}}, "dielectric_response": {"method": "Perturbation theory in r²SCAN+rVV10 by our DFT code, on a shifted 2×2×2 mesh, with the ions' part from the harmonic modes at Γ. One soft mode can dominate that part in a cell.", "known_error": "These weren't themselves checked against measurements. In 356 oxide cells both constants were a median 2% above those of a method in VASP, whose static constant erred by about 25% against measured oxides. That one was 1.6 to 1.8 times too high for five of nine films with much La or Zr, and only 0.4 to 0.6 of the four highest measured constants, those of Nb₂O₅, SrTa₂O₆, LaLuO₃ and a bismuth borate.", "electronic_dielectric_constant": 4.72, "static_dielectric_constant": 23.4, "mean_born_charges_e": {"O": -2.59, "Y": 4.0, "Zr": 5.17}}, "notes_on_the_results": {"remarks": ["1 of the 6 melts showed Bragg peaks at first, and ended amorphous only when cooled again, faster."]}, "run_times": ["r²SCAN+rVV10 relaxation, perturbation theory with a field and Allen–Feldman sums in our DFT code (97 atoms): 557 s on 16 vCPUs (AMD EPYC)."]}